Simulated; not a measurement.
{"formula": "Ba2PdBi2", "space_group": "C2/m", "property": "optical response and colour of a metal", "method": {"name": "r²SCAN+rVV10", "program": "dft", "known_error": "In our tests on 21 metals, its reflectance near 633 nm missed the measured one by 4 percentage points in the median, but by 19 to 28 in copper, TiN and AuAl₂, and in an earlier test by 38 in VN."}, "notes": ["The spectrum is that of independent particles, without local fields or spin–orbit coupling. The free electrons' damping isn't calculated, but taken as 0.1 eV. The transitions between bands are smeared by 0.1 eV, and their lifetimes, which would smooth peaks and dips, are left out.", "A reflectance is a flat surface's at normal incidence, and the colour is that of its mirror reflection in daylight. They and ε are means over polarisations. The film is free-standing and has that mean ε, and the sunlight is AM1.5G. The sphere is far smaller than the wavelength, and a value for a range is a mean over photon energy.", "The lowest plasmon is taken as the first energy at which ε₁ rises through zero with an ε₂ under 2, or under 5 if that zero is sharp. The strongest peak of energy loss can lie far higher. Over 8 eV ε₁ often grazes zero, so the plasmon can be many eV wide, and another zero could have counted. Its energy hasn't been tested against measurement."], "structure": {"cell": {"a": 12.256, "b": 5.028, "c": 12.381, "beta": 118.72}, "sites": [["Ba", "4i", 0.0084, 0, 0.3389], ["Ba", "4i", 0.1892, 0, 0.1194], ["Pd", "4i", 0.2746, 0, 0.6485], ["Bi", "4i", 0.3409, 0, 0.4463], ["Bi", "4i", 0.4923, 0, 0.1271]], "relaxed_in": "r²SCAN+rVV10", "starting_structure": "a calculated one from the Alexandria database"}, "values": {"unscreened_plasma_energy_of_free_electrons_eV": 1.95, "least_unscreened_plasma_energy_over_polarisations_eV": 1.55, "polarisation_of_plasmon_and_onset": "in the direction in which the crystal conducts best", "lowest_plasmon_eV": 10.68, "interband_onset_eV": null, "reflectance_percent": {"450 nm": 41, "550 nm": 42, "633 nm": 38, "650 nm": 37}, "permittivity_at_633_nm": {"ε1": 9.1, "ε2": 11}, "interband_ε2": {"0.5 eV": 25, "0.75 eV": 16, "1 eV": 14, "1.25 eV": 11, "1.5 eV": 9.7, "2 eV": 11, "3 eV": 10, "5 eV": 6.5}, "colour_CIELAB": {"L*": 70, "a*": -2, "b*": 0, "C*": 2}, "sunlight_absorbed_by_an_opaque_piece_percent": 60, "daylight_through_a_10_nm_film_percent": 33, "width_of_hyperbolic_range_eV": 0.0, "absorption_of_a_small_sphere_in_water_um2_per_um3": {"400 to 700 nm": 14, "700 to 1350 nm": 7.1}, "mean_interband_ε2_from_800_to_2500_nm": 14}, "ground_state": {"method": "r²SCAN+rVV10", "program": "dft", "energy_above_hull_meV_per_atom": 57, "magnetic_order": "none"}, "notes_on_the_results": {"notes": ["The free electrons' plasma energy is 1.95 eV (2.3 along b, 1.9 at 17° from a and 1.6 at 46° from c). The plasmon is given for light polarised in the direction in which the crystal conducts best. That polarisation's ε₁ first rises through zero at 0.61 eV, but with an ε₂ of 12 that is too damped to count as a plasmon. The lowest zero that is sharp, or has little loss, is the plasmon at 10.68 eV.", "Up to 8 eV, the mean ε₂ of the transitions between bands has a local peak of 13 at 2.2 eV. For light polarised in the direction in which the crystal conducts best, the ε₂ of the transitions between bands is already over 1 at 0.3 eV, the lowest energy that is looked at, so no onset is given. A clear window, in which it stays under 1 just above the plasmon, is looked for only where the plasmon lies under 5 eV.", "At 633 nm, by axis, ε is 7.9 + 14i at 26° from c, 9.0 + 7.7i along b and 10 + 11i at 55° from a. Depending on the polarisation, the reflectance runs from 33 to 44%, a contrast of 11 points.", "The absorption of a small sphere of it in water has no strong, clear peak between 0.5 and 5 eV, but rises to 72 μm² per μm³ by 5 eV. The sphere's plasmon needs ε₁ near −3.5 and a small ε₂.", "From 3.58 eV to 4.55 eV, ε₁ is negative for one polarisation and positive for another, and that is the widest of several such stretches. But to count as hyperbolic it has to be larger in size than ε₂ in both, and no such range is 0.05 eV wide. Within that stretch it comes nearest at 4.21 eV, where ε is −1.8 + 9.3i at 8° from a and 1.9 + 9.7i along b."]}, "run_times": {"this_property": ["r²SCAN+rVV10 single point with independent-particle optics (10 atoms, 240 k-points, 189 bands, k·p interpolation between the k-points): 70 s on 16 vCPUs (AMD EPYC)."]}}